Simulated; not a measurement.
{"formula": "WFePd6", "space_group": "P4/mmm", "property": "electric field gradients and quadrupole couplings", "method": {"name": "r²SCAN", "program": "our DFT code", "known_error": "These runs use our DFT code's usual PAW data, as the ground state did."}, "notes": ["The gradients are for atoms at rest. Vzz is the tensor's principal value of largest size. A coupling is the size of eQVzz/h, for the isotope's tabulated quadrupole moment Q (Stone, IAEA, INDC(NDS)-0833, 2021). A site's number counts its element's sites in the structure's order.", "Spin–orbit coupling is left out, which can move the gradients at and beside W. In our tests it moved some heavy elements' by next to nothing, and Bi's in Bi₂Se₃ by over half.", "We haven't compared a gradient at W with measurement, so the known error doesn't cover it.", "The remaining notes are on the crystal's structure and ground state.", "r²SCAN puts the magnetic metals Cr, Fe and Co too low in energy beside many of their compounds, so one that has been made can seem unstable, most of all where that element is among its competing phases.", "r²SCAN can give a metal moments that are too large, or that the real one lacks, and can choose the wrong order."], "caution": "Some of these results are doubtful; see the notes after them.", "values": {"sites": {"W": {"Vzz_1e21_V_per_m2": 4.08, "asymmetry": 0.4}, "Fe": {"Vzz_1e21_V_per_m2": 11.7, "asymmetry": 0.14}, "Pd1": {"Vzz_1e21_V_per_m2": -7.0, "asymmetry": 0.01, "Vzz_axis": "along c", "isotope": "105Pd", "quadrupole_coupling_size_MHz": 112, "highest_NQR_line_MHz": 33.5}, "Pd2": {"Vzz_1e21_V_per_m2": -5.44, "asymmetry": 0.19, "Vzz_axis": "along c", "isotope": "105Pd", "quadrupole_coupling_size_MHz": 86.9, "highest_NQR_line_MHz": 25.9}, "Pd3": {"Vzz_1e21_V_per_m2": -7.81, "asymmetry": 0.19, "Vzz_axis": "at right angles to c", "isotope": "105Pd", "quadrupole_coupling_size_MHz": 125, "highest_NQR_line_MHz": 37.1}}}, "structure": {"cell": {"a": 3.884, "c": 7.778}, "sites": [["W", "1a", 0, 0, 0], ["Fe", "1b", 0, 0, 0.5], ["Pd", "1c", 0.5, 0.5, 0], ["Pd", "1d", 0.5, 0.5, 0.5], ["Pd", "4i", 0, 0.5, 0.2454]], "relaxed_in": "r²SCAN", "starting_structure": "a calculated one from the Alexandria database"}, "ground_state": {"method": "r²SCAN", "program": "our DFT code", "energy_above_hull_meV_per_atom": 59, "magnetic_order": "antiferromagnetic"}, "notes_on_the_results": {"notes": ["By Löwdin's projections in our DFT code, Pd1's d orbitals hold 9.21 electrons, and dxy + dx²−y² − (dxz + dyz)/2 − dz² is −0.14, with z along the axis of Vzz; Pd2's d orbitals hold 9.39 electrons, and dxy + dx²−y² − (dxz + dyz)/2 − dz² is −0.01, with z along the axis of Vzz; Pd3's d orbitals hold 9.28 electrons, and dxy + dx²−y² − (dxz + dyz)/2 − dz² is −0.08, with z along the axis of Vzz. These counts move charge from anions to cations, so they compare only between sites with like neighbours, and to about 0.03 electron. A positive imbalance makes Vzz more positive, but uneven p orbitals, which aren't counted, often outweigh it.", "The gradient at Pd1, Pd2 and Pd3 is what is left of large parts that cancel. In our repeats of gradients over 0.3 × 10²¹ V/m² that passed our other checks, our DFT code's and VASP's sizes differed by over a quarter at 3 of 36 sites of Pd.", "At W and Fe, a coarser mesh of k-points may change the gradient by up to a quarter, or by 0.04 × 10²¹ V/m² where it is small.", "The gradients are those of the magnetic state, whose order, uneven filling of the orbitals or slight distortion can give a site a gradient or an asymmetry that the structure's symmetry forbids. Where it makes a site's atoms differ, the largest is given. Vzz runs from −7.81 to −6.50 at Pd3. An NQR line leaves out the hyperfine field of that order, which would split it.", "The remaining notes are on the crystal's structure and ground state.", "In its magnetic order, a distortion strains the crystal by up to 0.6%, which is averaged out in the structure that is given."]}, "run_times": {"this_property": ["Our DFT code, r²SCAN single point with electric field gradients (16 atoms, 792 k-points, spin-polarised): 3.7 min on 16 vCPUs (Intel Xeon).", "Our DFT code, r²SCAN single point with electric field gradients on a coarser k-mesh as a check (16 atoms, 400 k-points, spin-polarised): 1.8 min on 16 vCPUs (Intel Xeon).", "Our DFT code, r²SCAN single point (16 atoms, 400 k-points, spin-polarised): 48 s on 16 vCPUs (AMD EPYC).", "Together these used 1.7 vCPU-hours."]}}